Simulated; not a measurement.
{"formula": "Sc6Ru7Ga16", "space_group": "Fm-3m", "property": "relaxed structure and formation energy", "method": {"name": "r²SCAN", "program": "dft", "known_error": "On alloys and other crystals with few anions or none in our tests, it missed measured formation enthalpies by 0.05 eV per atom and volumes by 1.5% on average. Its competing phases and elements may have used one too. Put on one zero, their energies agreed within 0.13 meV per atom in nine of ten, but about one magnetic run in fifty ended in another state."}, "notes": ["A learned potential took the relaxation's first steps, and DFT finished it. No distortion of lower symmetry was looked for, except any that an order of spins or orbitals brings, so the crystal may be unstable against one.", "The hull is built from a list of measured and predicted phases of these elements, in the same method. Most of those were relaxed by a learned potential and then loosely by DFT, which in a few left the potential's cell as it was.", "In our tests the cohesive energies of 22 transition metals missed by 0.4 eV per atom on average, and a compound carries its elements' errors in proportion.", "The states at the Fermi level are averaged over about 0.1 eV.", "A label such as Ru1 counts that element's sites, in the structure's order.", "Our list of phases has no other structure of this formula, so none was compared."], "structure": {"cell": {"a": 12.328}, "sites": [["Sc", "24e", 0.2741, 0, 0], ["Ru", "4a", 0, 0, 0], ["Ru", "24d", 0, 0.25, 0.25], ["Ga", "32f", 0.125, 0.125, 0.125], ["Ga", "32f", 0.3455, 0.3455, 0.3455]], "relaxed_in": "r²SCAN", "before_relaxation": {"source": "a calculated one from the Materials Project", "space_group": "Fm-3m", "cell": {"a": 12.337}, "sites": [["Sc", "24e", 0.2745, 0, 0], ["Ru", "4a", 0, 0, 0], ["Ru", "24d", 0, 0.25, 0.25], ["Ga", "32f", 0.1248, 0.1248, 0.1248], ["Ga", "32f", 0.345, 0.345, 0.345]]}}, "values": {"formation_energy_eV_per_atom": -0.558, "energy_above_hull_meV_per_atom": 46, "cohesive_energy_eV_per_atom": 4.48, "band_gap_eV": 0.0, "states_at_fermi_level_per_eV_per_atom": 0.47, "unenhanced_sommerfeld_coefficient_mJ_per_K2_per_mol_of_atoms": 1.11, "density_g_per_cm3": 7.42, "volume_Å3_per_atom": 16.15, "magnetic_order": "none", "dimensions_of_bonding": 3, "is_polar": false, "nearest_neighbours_Å": {"Ru–Ga": 2.53, "Sc–Ga": 2.83}, "neighbours": {"Sc": "8 Ga (4 at 2.83 and 4 at 2.85 Å) and 5 Ru (4 at 3.10 and 1 at 3.38 Å)", "Ru1": "8 Ga at 2.67 Å and 6 Sc at 3.38 Å", "Ru2": "8 Ga (4 at 2.53 and 4 at 2.67 Å) and 4 Sc at 3.10 Å", "Ga1": "4 Ru at 2.67 Å, 6 Ga (3 at 2.77 and 3 at 3.08 Å) and 3 Sc at 2.85 Å", "Ga2": "3 Ru at 2.53 Å, 3 Ga at 2.77 Å and 3 Sc at 2.83 Å"}, "shortest_distances_of_other_pairs_Å": {"Sc–Sc": 3.94}, "lowest_mixture_of_other_formulas": [{"formula": "Sc2RuGa3", "space_group": "P6_3/mmc", "share_of_atoms": 0.517, "formation_energy_eV_per_atom": -0.709, "structure_is_by_analogy": true}, {"formula": "RuGa2", "space_group": "Fddd", "share_of_atoms": 0.379, "formation_energy_eV_per_atom": -0.439, "structure_is_from": "the Materials Project"}, {"formula": "Sc6Ru5Ga7", "space_group": "P6_3/mcm", "share_of_atoms": 0.103, "formation_energy_eV_per_atom": -0.683, "structure_is_by_analogy": true}], "energy_above_that_mixture_meV_per_atom": 46}, "notes_on_the_results": {"notes": ["The formation energy is relative to hcp Sc (ferromagnetic in r²SCAN, unlike the real metal; the moments lower it by about 40 meV per atom), hcp Ru and α-Ga.", "The relaxed crystal is itself among the listed phases, one from the Materials Project, and the Materials Project or the COD lists a sample in its space group.", "No lower state came from starting with parallel or opposed spins."]}, "run_times": {"relaxation_and_ground_state": ["The learned potential PET-MAD, first guess at the structure, which DFT may not use (29 atoms): 17 s on 4 vCPUs (AMD EPYC).", "r²SCAN single point, 5 runs (29 atoms): from 25 s (4×4×4 k-mesh, light settings) to 40 s (4×4×4 k-mesh, spin-polarised, light settings) on 4 vCPUs (AMD EPYC), summing to 2.8 min.", "r²SCAN single point, 3 runs: from 14 s (29 atoms, 6×6×6 k-mesh) to 53 s (58 atoms, 32 k-points, spin-polarised, light settings) on 16 vCPUs (AMD EPYC), summing to 1.9 min.", "r²SCAN relaxation (29 atoms, 5×5×5 k-mesh, 5 steps): 24 s on 16 vCPUs (AMD EPYC).", "r²SCAN single point with band energies (29 atoms, 5×5×5 k-mesh, bands at 32 k-points): 17 s on 16 vCPUs (AMD EPYC).", "Together these used 54 vCPU-minutes."]}}